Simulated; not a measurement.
{"formula": "LaBiOSe2", "space_group": "P4/nmm", "property": "point defect", "of": {"defect": "O vacancy"}, "method": {"name": "HSE06 supercell at one k-point, with the atoms held where r²SCAN+rVV10 left them after a search in PBEsol, and corrected for its size", "program": "VASP 6.6.1, with our DFT code for the band gap and the permittivities, and pydefect 0.10.1 for the correction", "known_error": "Seven anion vacancies' levels were 0.5 eV from measured ones on average."}, "notes": ["Charges from +2 to 0 were calculated, in a supercell of 80 atoms whose images lie 11.7 Å apart. There, at one mean-value k-point, away from Γ, VASP relaxed five defect structures with PBEsol, and then, with r²SCAN+rVV10, the best at each charge that the defect held. A relaxation stops, often at its first step in the second functional, once it is predicted to gain under 4 meV more in the first or 8 meV in the second, and that gain is counted. One that runs out of steps may have up to 50 meV left. The size correction (after Kumagai and Oba) uses a static permittivity taken as 20 to over 200 by axis. In our DFT code's perturbation theory with r²SCAN a polar vibration is imaginary, at 30i cm⁻¹, so the crystal has no static permittivity of its own, and that vibration is taken as real and very soft.", "A shallow level's depth isn't the hybrid's own, since the model takes its mass and permittivity from the study in r²SCAN.", "The remaining notes are on the crystal's structure and ground state.", "The ground state's two gaps alone don't show whether spin–orbit coupling has inverted the bands.", "Without spin–orbit coupling, the gap in r²SCAN+rVV10 of a compound of Pb, Bi or Po can be far wider than the real one, as it is in PbTe and Bi₂Te₃.", "With spin–orbit coupling a gap in r²SCAN+rVV10 is usually too narrow, unless the bands are inverted, so it needn't be nearer the real one than the gap without."], "caution": "Some of these results are doubtful; see the notes after them.", "values": {"host_band_gap_eV": 1.02, "stable_charges": [2, 1, 0], "further_charges_may_be_stable": true, "transition_levels": [{"charges": "+2/+1", "above_valence_band_eV": 1.02, "below_conduction_band_eV": 0.0, "kind": "shallow donor"}, {"charges": "+1/0", "above_valence_band_eV": 1.02, "below_conduction_band_eV": 0.0, "kind": "shallow donor"}]}, "structure": {"origin_choice": 2, "cell": {"a": 4.122, "c": 14.644}, "sites": [["La", "2c", 0.25, 0.25, 0.0829], ["Bi", "2c", 0.25, 0.25, 0.6328], ["O", "2a", 0.75, 0.25, 0], ["Se", "2c", 0.25, 0.25, 0.3978], ["Se", "2c", 0.25, 0.25, 0.8121]], "relaxed_in": "r²SCAN+rVV10", "starting_structure": "a calculated one from the Materials Project"}, "ground_state": {"method": "r²SCAN+rVV10", "program": "our DFT code", "energy_above_hull_meV_per_atom": 0, "magnetic_order": "none"}, "notes_on_the_results": {"notes": ["By its imaginary polar vibration the perfect crystal would distort at 0 K, and these numbers are for the undistorted form.", "VASP then ran HSE06 on two of the defect's structures and on the perfect cell, with the atoms held. Those are the states that were stable in r²SCAN or might become so, and the hybrid hasn't tested any other charge. The valence-band top is the perfect cell's highest level, moved by r²SCAN's step from its k-point to the true top, and the gap of 1.0 eV is HSE06's by our DFT code. These values leave out spin–orbit coupling, which narrows the ground state's gap by 0.54 eV.", "As the Fermi level rises through the gap, the defect's charge goes from +2 to +1, then 0. (+2/+1) is shallow: no deeper state of its electron was found, and a hydrogen-like model with a calculated band mass of 0.21 free-electron masses binds it by under 0.01 eV. (+1/0) is shallow: no deeper state of its electron was found, and a hydrogen-like model with a calculated band mass of 0.21 free-electron masses binds it by under 0.01 eV. No negative state was found to be stable in the gap.", "Counting from the valence-band top, the study from r²SCAN+rVV10's energies, in the same gap, has (+2/+1) shallow, under 0.01 eV from the conduction-band bottom by a hydrogen-like model; (+1/0) shallow, under 0.01 eV from the conduction-band bottom by a hydrogen-like model.", "At a charge of +2, its 4 nearest La (at first 2.39 Å away) move about 0.25 Å outwards, and its 4 nearest O (at first 2.91 Å away) move about 0.15 Å inwards.", "In HSE06 some of the charge is in a band at a charge of +1, so that state is left out.", "No run was made at a negative charge, since the search stops where PBEsol shows no level of the defect's own for more electrons, so such a state isn't ruled out.", "These further numbers aren't settled. A state at a charge of +1 isn't counted, since some of the charge is in a band. If it is counted, then by HSE06's own states, at +2 and +1, (+2/+1) lies 0.74 eV inside the conduction band. The energy of so spread an electron depends on the cell. At its one k-point, the perfect crystal's lowest empty level lies 0.74 eV above the conduction-band bottom, and the electron gains up to 0.07 eV by exchange with itself."]}, "run_times": {"this_property": ["Our DFT code, r²SCAN single point, 2 runs (10 atoms): 10 s (32 k-points) and 21 s (243 k-points) on 4 vCPUs (AMD EPYC).", "Our DFT code, r²SCAN single point with band energies, 4 runs (10 atoms): from 10 s (98 k-points, bands at 4 k-points) to 30 s (128 k-points, bands at 79 k-points) on 4 vCPUs (AMD EPYC), summing to 79 s.", "Our DFT code, HSE06 single point with band energies (10 atoms, 98 k-points, bands at 3 k-points): 2.5 min on 16 vCPUs (Intel Xeon).", "Our DFT code, r²SCAN DFPT Γ-point phonons, permittivity and Born charges with their ground state (10 atoms, 128 k-points, 432-point k-mesh for the density and further k-points of its own for the field's response): 6.7 min on 4 vCPUs (Intel Xeon 6975P-C).", "Our DFT code, r²SCAN DFPT Γ-point phonons with their ground state (10 atoms, 392 k-points): 6 s on one H100 GPU.", "pydefect, finite-size charge corrections, 6 runs: 3 s each on 4 vCPUs (Intel Xeon), summing to 18 s.", "Its runs, timed or not, include those on the perfect crystal, and the semilocal search for the defect's structures."]}}